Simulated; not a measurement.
{"formula": "C2H10CeCl3O3", "space_group": "P-1", "property": "effective masses", "method": {"name": "r²SCAN+rVV10 without spin–orbit coupling or phonons, as the bare bands' conductivity masses, averaged over each edge's carriers at 300 K", "program": "The DFT code and BoltzTraP2 26.3.1"}, "notes": ["A carrier's mass is the harmonic mean over directions.", "The distance to the next band is the least at one k-point, among the states within 0.1 eV of the edge.", "A density-of-states mass is that of one band with both spins which would hold as many carriers.", "The moments are held in their order, which a real crystal may have lost at 300 K. Another order, even of nearly the same energy, can halve or double a heavy mass.", "Values are capped at 50 mₑ. A heavier mass is only rough, and the interpolation's noise can make it far too light.", "Coordinates of k are in the reciprocal axes of the conventional cell.", "The remaining notes are on the crystal's structure and ground state.", "r²SCAN leaves the 4f electron of trivalent Ce at the Fermi level, which can make an insulator a metal. A partly filled 4f shell has several states in r²SCAN, and a calculation can end in one that is up to 0.1 eV per atom above the lowest.", "r²SCAN+rVV10 can choose the wrong magnetic order, or give one to a crystal that really has none."], "caution": "Some of these results are doubtful; see the notes after them.", "structure": {"cell": {"a": 6.718, "b": 8.518, "c": 8.918, "alpha": 106.4, "beta": 109.27, "gamma": 99.84}, "sites": [["Ce", "2i", 0.0123, 0.2873, 0.1063], ["H", "2i", 0.0556, 0.9793, 0.3446], ["H", "2i", 0.1212, 0.8195, 0.5678], ["H", "2i", 0.2934, 0.5997, 0.7276], ["H", "2i", 0.2857, 0.6904, 0.5139], ["H", "2i", 0.2585, 0.1134, 0.5519], ["H", "2i", 0.3328, 0.3144, 0.4526], ["H", "2i", 0.3388, 0.0133, 0.3848], ["H", "2i", 0.4058, 0.8762, 0.7061], ["H", "2i", 0.4051, 0.6907, 0.1558], ["H", "2i", 0.4952, 0.8233, 0.0843], ["C", "2i", 0.2178, 0.0724, 0.415], ["C", "2i", 0.2573, 0.7709, 0.6192], ["O", "2i", 0.1929, 0.6698, 0.7092], ["O", "2i", 0.2122, 0.2168, 0.3629], ["O", "2i", 0.37, 0.7777, 0.1079], ["Cl", "2i", 0.0657, 0.384, 0.838], ["Cl", "2i", 0.2358, 0.0593, 0.9715], ["Cl", "2i", 0.4491, 0.5153, 0.2868]], "relaxed_in": "r²SCAN+rVV10", "starting_structure": "a measured one from the Crystallography Open Database"}, "values": {"electron_mass_mₑ": "over 50", "electron_masses_by_direction_mₑ": {"along b": "over 50", "at 10° from a": "over 50", "at 3° from the normal to the ab plane": "over 50"}, "electron_density_of_states_mass_mₑ": 29, "effective_density_of_conduction_states_at_300_K_per_cm3": 4e+21, "conduction_bottom_at": "zone-boundary point k = (0.5, −0.5, 0)", "distance_to_the_next_conduction_band_of_its_spin_eV": 0.0, "distance_to_the_conduction_bottom_of_the_other_spin_eV": 0.87, "hole_mass_mₑ": "over 50", "hole_masses_by_direction_mₑ": {"along b": "over 50", "at 10° from a": "over 50", "normal to the ab plane": "over 50"}, "hole_density_of_states_mass_mₑ": 18, "effective_density_of_valence_states_at_300_K_per_cm3": 2e+21, "valence_top_at": "zone-boundary point k = (0, 0.5, 0)", "distance_to_the_next_valence_band_of_its_spin_eV": 0.01, "distance_to_the_valence_top_of_the_other_spin_eV": 2.68}, "ground_state": {"method": "r²SCAN+rVV10", "program": "dft", "energy_above_hull_meV_per_atom": 81, "magnetic_order": "ferromagnetic", "kind_of_order_is_decided_in_this_method": false}, "notes_on_the_results": {"notes": ["Electrons, whose edge lies at the zone-boundary point k = (0.5, −0.5, 0): 97 mₑ along b, 840 at 10° from a and 3500 at 3° from the normal to the ab plane, with a harmonic mean of 250. Their density-of-states mass, that of one band with both spins which would hold as many carriers as all their valleys do, is 29.5 mₑ. At the edge's own wavevector, the next band of its spin lies 0.01 eV higher. Among the states within 0.1 eV of the edge, that vertical distance falls to zero. The other spin's edge lies about 0.87 eV higher.", "The valence band comes within 0.02 eV of its top at the zone-boundary point k = (0.5, −0.5, 0) too.", "Holes, whose edge lies at the zone-boundary point k = (0, 0.5, 0): 53 mₑ along b, 2600 at 10° from a and 13000 normal to the ab plane, with a harmonic mean of 160. Their band comes within 0.02 eV of that edge at the zone-boundary point k = (0.5, −0.5, 0), where the gap counts as direct. Their density-of-states mass, that of one band with both spins which would hold as many carriers as all their valleys do, is 18.4 mₑ. At the edge's own wavevector, the next band of its spin lies 0.05 eV lower. Among the states within 0.1 eV of the edge, that vertical distance falls to about 0.01 eV. The other spin's edge lies about 2.68 eV lower.", "HSE06 puts the conduction bottom at Γ, so the electrons' masses may differ from these.", "HSE06 puts the valence top at Γ, so the holes' masses may differ from these.", "The gap of these bands, 1.01 eV, is well under HSE06's, 4.64, so their edges may be other states than the real ones, or have other shapes.", "The conduction band may be cerium's 4f, which r²SCAN misplaces.", "A check of the slopes at some points suggests that the interpolation makes the electrons about 8% too heavy.", "The remaining notes are on the crystal's structure and ground state.", "The magnetic order is undecided, since the lowest states are too close to rank with confidence.", "Beside the open 4f shell of trivalent Ce, the gap in r²SCAN+rVV10 usually opens at the 4f levels, and one of this size was typically a third of HSE06's in our tests."], "on_the_method": {"known_error": "We have no test on magnets or on bands as narrow as its electrons' and holes', whose masses depend strongly on the functional, and whose real carriers often hop as small polarons."}}, "run_times": {"this_property": ["r²SCAN+rVV10 single point with band energies, 5 runs (38 atoms, 96 k-points, spin-polarised): from 39 s (bands at 1 k-point) to 1.9 min (bands at 320 k-points) on 16 vCPUs (AMD EPYC), summing to 5.9 min.", "BoltzTraP2, band interpolation and Boltzmann transport (38 atoms, 8 bands, 76 irreducible k-points): 4 s on 4 vCPUs (Intel Xeon).", "Together these used 95 vCPU-minutes."]}}